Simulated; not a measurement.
{"formula": "Ba3WO5Br2", "space_group": "Cmcm", "property": "spin–orbit splittings at the band edges", "method": {"name": "r²SCAN with spin–orbit coupling", "program": "dft", "known_error": "In our tests on 11 semiconductors with no atom heavier than tellurium, r²SCAN's split-off energies were typically 5% under the measured ones (in Carrier and Wei, arXiv:cond-mat/0403409), while its gaps are usually too narrow, and its spin splittings have had only one test against measurement (Sakano et al., arXiv:1205.3005)."}, "notes": ["The bands, and so the gap, were made self-consistent with spin–orbit coupling, with no atom moved.", "The crystal has an inversion, which with time reversal keeps every level twofold, so no band's spins are split.", "Coordinates of k are in the reciprocal axes of the conventional cell.", "The remaining notes are on the crystal's structure and ground state.", "In a wide-gap oxide of Ti, V, Nb, Ta, Mo or W, the gap in r²SCAN is typically 0 to 15% below the measured edge of absorption, by our tests."], "values": {"r²SCAN_gap_without_the_coupling_eV": 4.09, "r²SCAN_gap_with_the_coupling_eV": 4.07, "valence_top_at": "Γ", "conduction_bottom_at": "near k = (0, 0.5, 0)", "valence_spin_splitting_meV": 0, "valence_spin_splitting_coefficient_α_eV_Å": 0, "conduction_spin_splitting_meV": 0, "conduction_spin_splitting_coefficient_α_eV_Å": 0}, "structure": {"cell": {"a": 5.909, "b": 14.09, "c": 11.705}, "sites": [["Ba", "4c", 0, 0.1052, 0.25], ["Ba", "8f", 0, 0.3448, 0.0374], ["W", "4c", 0, 0.7611, 0.25], ["O", "4c", 0, 0.8843, 0.25], ["O", "16h", 0.2203, 0.2739, 0.6383], ["Br", "4a", 0, 0, 0], ["Br", "4c", 0, 0.507, 0.25]], "relaxed_in": "r²SCAN", "starting_structure": "a guess, made by putting other elements into another crystal's structure, and relaxing or resizing it with learned potentials"}, "ground_state": {"method": "r²SCAN", "program": "dft", "energy_above_hull_meV_per_atom": 0, "magnetic_order": "none"}, "notes_on_the_results": {"notes": ["Without the coupling, neither edge is a threefold level that lies clear of the other bands, so no split-off energy is given."]}, "run_times": {"this_property": ["r²SCAN+SOC single point with band energies (22 atoms, 24 k-points, with a search for the band edges over many further k-points): 19 s on 16 vCPUs (AMD EPYC)."]}}